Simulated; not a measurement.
{"formula": "CsAuF4", "space_group": "Immm", "property": "band gap under pressure", "method": {"name": "r²SCAN, from cells of slightly less and more volume with the shape and atoms relaxed, at 0 K", "program": "dft", "known_error": "In our tests of r²SCAN on nine mostly stiff crystals without moments, the gap's dE/d ln V was on average 1.0 eV from the measured one and its dE/dP 7 meV per GPa, though a soft crystal's error per GPa can be many times that."}, "notes": ["The slopes leave out spin–orbit coupling, which can change them.", "The remaining notes are on the crystal's structure and ground state.", "In our tests on compounds of Rh, Ir, Pd, Pt or Au with oxygen or a halogen, the gap in r²SCAN was typically 30 to 50% narrower than HSE06's, which may itself be too wide.", "With spin–orbit coupling a gap in r²SCAN is usually too narrow, so it needn't be nearer the real one than the gap without."], "structure": {"cell": {"a": 5.384, "b": 6.64, "c": 12.676}, "sites": [["Cs", "4i", 0, 0, 0.2162], ["Au", "2b", 0, 0.5, 0.5], ["Au", "2d", 0.5, 0, 0.5], ["F", "4g", 0, 0.2095, 0], ["F", "4j", 0.5, 0, 0.3472], ["F", "8l", 0, 0.2983, 0.3899]], "relaxed_in": "r²SCAN", "starting_structure": "a calculated one from the Materials Project"}, "values": {"gap_slope_with_pressure_meV_per_GPa": -118, "gap_slope_with_log_volume_eV": 2.37, "least_direct_gap_slope_with_log_volume_eV": 1.88, "hydrostatic_bulk_modulus_GPa": 20.1}, "ground_state": {"method": "r²SCAN", "program": "dft", "energy_above_hull_meV_per_atom": 0, "band_gap_eV": 2.93, "band_gap_with_spin_orbit_eV": 2.78, "magnetic_order": "none"}, "notes_on_the_results": {"notes": ["With 2% less and more volume (steps of 0.02 in ln V), and the shape and atoms relaxed, the pressure changes by +0.43 and −0.37 GPa, which is a bulk modulus of 20.1 GPa. Each 1% of volume changes a by 0.58%, b by 0.36% and c by 0.05%.", "The r²SCAN gap changes by −49 meV when squeezed and by +46 meV when stretched, so dE/d ln V is 2.37 eV and dE/dP is −118.0 meV per GPa.", "The least direct gap changes by −39 meV when squeezed and by +36 meV when stretched, so its dE/d ln V is 1.88 eV and its dE/dP is −93.4 meV per GPa."]}, "run_times": {"this_property": ["r²SCAN relaxation in a fixed cell, 6 runs (12 atoms, 160 k-points): from 9 s (2 steps) to 12 s (4 steps) on 16 vCPUs (AMD EPYC), summing to 63 s.", "r²SCAN single point with band energies, 3 runs (12 atoms, 48 k-points, bands at 34 k-points): 16 to 17 s each on 4 vCPUs (AMD EPYC), summing to 50 s.", "Together these used 20 vCPU-minutes."]}}